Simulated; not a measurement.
{"material": "amorphous B₀.₆Si₀.₄O₁.₇ on GaN", "family": "amorphous insulators on GaN and silicon carbide", "design": {"channel": "GaN", "host": "B", "guest": "Si", "share": 0.4, "nitrogen": 0}, "what": "one periodic stack of amorphous B₀.₆Si₀.₄O₁.₇ and GaN(0001), with two interfaces", "formula": "Ga120B30H18N120O94Si20", "method": "Quenched from the melt with the learned potential PET-MAD, and partly relaxed in r²SCAN with the channel's inner planes held. The barriers use this stack's line-up, HSE06 edges for the channel, and dielectric-dependent PBE0 edges for the vibrating glass. The channel is two mirrored halves, whose backs are capped with hydrogen and face each other across a gap.", "check_against_measurements": {"summary": "Barriers for holes were compared with 18 photoemission values from three groups, mostly of simple oxides on GaN. A change of insulator within one group's values was 0.63 eV off, against 1.03 eV for predicting no change, but among the metal oxides alone it was hardly better than predicting no change. Barriers for electrons failed the same check (1.6 eV off, no better than no change), and oxynitrides, the interface's own dipole and the other properties are unchecked.", "properties": {"barrier for holes": {"bar": "missed, with an error in a change of 0.63 eV, where 0.5 was allowed and predicting no change gives 1.03", "least_change_taken_as_resolved": "0.65 eV"}}, "failed": {"barrier for electrons": "an error in a change of 1.63 eV, against a bar of 0.50 and 1.60 for predicting no change"}}, "known_limit": "Against 12 measured cases on GaN and SiC, ten of this method's conduction edges were within about 0.8 eV, as often high as low. MgO's was about 3 eV too low, and that of an oxide of Al and Ti 1.5 eV too high. So a change in the barrier for electrons between insulators was no better than predicting none.", "caveats": ["By our own rule, a cell is partly crystallised if its cations' strongest Bragg peak is over half a perfect crystal's. Glassy ones have 0.15 to 0.4 of it, and some lie between.", "The hybrid's gaps of these glasses can miss those of real films by about 2 eV either way. Silica's is 9.9 eV against a measured 8.9 (Afanas'ev and Stesmans, 2000), and MgO's barriers on GaN are 2.3 eV for holes and 0.1 for electrons, against a measured 1.2 and 2.8 (Supardan and colleagues, 2019)."], "quench_ps": 13.8, "partly_crystallised": false, "strongest_bragg_peak_of_the_cations": 0.226, "barriers_ev": {"electrons": 5.271, "holes": 2.063}, "r2scan_gap_at_one_k_point_ev": 0.831, "largest_force_left_ev_angstrom": 0.133, "structure_from_learned_potential": {"lattice_angstrom": [[9.567, 5.524, 0.0], [-9.567, 5.524, 0.0], [0.0, 0.0, 48.75]], "sites_fractional": [["Ga", 0.0015, 0.4986, 0.577], ["Ga", 0.1687, 0.8266, 0.5752], ["Ga", 0.9925, 0.9977, 0.5774], ["Ga", 0.1621, 0.327, 0.5754], ["Ga", 0.3354, 0.6627, 0.5751], ["Ga", 0.335, 0.1597, 0.574], ["Ga", 0.5075, 0.4933, 0.5724], ["Ga", 0.6722, 0.8398, 0.5748], ["Ga", 0.495, 0.0027, 0.5715], ["Ga", 0.6525, 0.3373, 0.5773], ["Ga", 0.8346, 0.67, 0.5774], ["Ga", 0.8321, 0.1686, 0.5764], ["N", 0.1686, 0.6602, 0.5614], ["N", 0.327, 0.9916, 0.5602], ["N", 0.1656, 0.1598, 0.5636], ["N", 0.3368, 0.4961, 0.5638], ["N", 0.4985, 0.834, 0.5634], ["N", 0.4915, 0.3241, 0.5585], ["N", 0.6678, 0.6698, 0.562], ["N", 0.8345, 0.0066, 0.5609], ["N", 0.663, 0.1716, 0.564], ["N", 0.831, 0.4979, 0.5647], ["N", 0.0025, 0.8327, 0.5639], ["N", 0.9983, 0.3333, 0.5624], ["Ga", 0.1664, 0.6656, 0.5221], ["Ga", 0.3317, 0.9989, 0.521], ["Ga", 0.1661, 0.165, 0.523], ["Ga", 0.3335, 0.499, 0.5225], ["Ga", 0.5, 0.8327, 0.5222], ["Ga", 0.4995, 0.3318, 0.5204], ["Ga", 0.6679, 0.6677, 0.5222], ["Ga", 0.8344, 0.0016, 0.522], ["Ga", 0.6676, 0.1689, 0.5227], ["Ga", 0.8332, 0.4998, 0.5236], ["Ga", 0.0002, 0.8335, 0.5232], ["Ga", 0.9994, 0.3336, 0.5227], ["N", 0.0, 0.5, 0.5091], ["N", 0.1667, 0.8333, 0.5091], ["N", 0.0, 0.0, 0.5091], ["N", 0.1667, 0.3333, 0.5091], ["N", 0.3333, 0.6667, 0.5091], ["N", 0.3333, 0.1667, 0.5091], ["N", 0.5, 0.5, 0.5091], ["N", 0.6667, 0.8333, 0.5091], ["N", 0.5, 0.0, 0.5091], ["N", 0.6667, 0.3333, 0.5091], ["N", 0.8333, 0.6667, 0.5091], ["N", 0.8333, 0.1667, 0.5091], ["Ga", 0.0, 0.5, 0.469], ["Ga", 0.1667, 0.8333, 0.469], ["Ga", 0.0, 0.0, 0.469], ["Ga", 0.1667, 0.3333, 0.469], ["Ga", 0.3333, 0.6667, 0.469], ["Ga", 0.3333, 0.1667, 0.469], ["Ga", 0.5, 0.5, 0.469], ["Ga", 0.6667, 0.8333, 0.469], ["Ga", 0.5, 0.0, 0.469], ["Ga", 0.6667, 0.3333, 0.469], ["Ga", 0.8333, 0.6667, 0.469], ["Ga", 0.8333, 0.1667, 0.469], ["N", 0.1667, 0.6667, 0.4559], ["N", 0.3333, 1.0, 0.4559], ["N", 0.1667, 0.1667, 0.4559], ["N", 0.3333, 0.5, 0.4559], ["N", 0.5, 0.8333, 0.4559], ["N", 0.5, 0.3333, 0.4559], ["N", 0.6667, 0.6667, 0.4559], ["N", 0.8333, 1.0, 0.4559], ["N", 0.6667, 0.1667, 0.4559], ["N", 0.8333, 0.5, 0.4559], ["N", 0.0, 0.8333, 0.4559], ["N", 1.0, 0.3333, 0.4559], ["Ga", 0.1667, 0.6667, 0.4157], ["Ga", 0.3333, 1.0, 0.4157], ["Ga", 0.1667, 0.1667, 0.4157], ["Ga", 0.3333, 0.5, 0.4157], ["Ga", 0.5, 0.8333, 0.4157], ["Ga", 0.5, 0.3333, 0.4157], ["Ga", 0.6667, 0.6667, 0.4157], ["Ga", 0.8333, 1.0, 0.4157], ["Ga", 0.6667, 0.1667, 0.4157], ["Ga", 0.8333, 0.5, 0.4157], ["Ga", 0.0, 0.8333, 0.4157], ["Ga", 1.0, 0.3333, 0.4157], ["N", 0.0, 0.5, 0.4026], ["N", 0.1667, 0.8333, 0.4026], ["N", 0.0, 0.0, 0.4026], ["N", 0.1667, 0.3333, 0.4026], ["N", 0.3333, 0.6667, 0.4026], ["N", 0.3333, 0.1667, 0.4026], ["N", 0.5, 0.5, 0.4026], ["N", 0.6667, 0.8333, 0.4026], ["N", 0.5, 0.0, 0.4026], ["N", 0.6667, 0.3333, 0.4026], ["N", 0.8333, 0.6667, 0.4026], ["N", 0.8333, 0.1667, 0.4026], ["Ga", 0.0, 0.5, 0.3624], ["Ga", 0.1667, 0.8333, 0.3624], ["Ga", 0.0, 0.0, 0.3624], ["Ga", 0.1667, 0.3333, 0.3624], ["Ga", 0.3333, 0.6667, 0.3624], ["Ga", 0.3333, 0.1667, 0.3624], ["Ga", 0.5, 0.5, 0.3624], ["Ga", 0.6667, 0.8333, 0.3624], ["Ga", 0.5, 0.0, 0.3624], ["Ga", 0.6667, 0.3333, 0.3624], ["Ga", 0.8333, 0.6667, 0.3624], ["Ga", 0.8333, 0.1667, 0.3624], ["N", 0.1667, 0.6667, 0.3493], ["N", 0.3333, 1.0, 0.3493], ["N", 0.1667, 0.1667, 0.3493], ["N", 0.3333, 0.5, 0.3493], ["N", 0.5, 0.8333, 0.3493], ["N", 0.5, 0.3333, 0.3493], ["N", 0.6667, 0.6667, 0.3493], ["N", 0.8333, 1.0, 0.3493], ["N", 0.6667, 0.1667, 0.3493], ["N", 0.8333, 0.5, 0.3493], ["N", 0.0, 0.8333, 0.3493], ["N", 1.0, 0.3333, 0.3493], ["H", 0.3333, 1.0, 0.3284], ["H", 0.1667, 0.1667, 0.3284], ["H", 0.3333, 0.5, 0.3284], ["H", 0.5, 0.8333, 0.3284], ["H", 0.6667, 0.6667, 0.3284], ["H", 0.6667, 0.1667, 0.3284], ["H", 0.8333, 0.5, 0.3284], ["H", 0.0, 0.8333, 0.3284], ["H", 1.0, 0.3333, 0.3284], ["Ga", 0.0088, 0.5168, 0.9991], ["Ga", 0.1823, 0.8408, 0.0009], ["Ga", 0.9983, 0.9947, 0.0015], ["Ga", 0.1507, 0.3276, 0.9985], ["Ga", 0.3218, 0.6521, 0.0009], ["Ga", 0.3342, 0.174, 0.0052], ["Ga", 0.5081, 0.5028, 0.0002], ["Ga", 0.6692, 0.8308, 0.9999], ["Ga", 0.4885, 0.9879, 0.0004], ["Ga", 0.6753, 0.3306, 0.0001], ["Ga", 0.8491, 0.6644, 0.0003], ["Ga", 0.8482, 0.1737, 0.0005], ["N", 0.1721, 0.6758, 0.0151], ["N", 0.3366, 0.0107, 0.0154], ["N", 0.1648, 0.1686, 0.0129], ["N", 0.3314, 0.4895, 0.0119], ["N", 0.495, 0.8227, 0.012], ["N", 0.5075, 0.3337, 0.0126], ["N", 0.6786, 0.6684, 0.0124], ["N", 0.8335, 0.0002, 0.0137], ["N", 0.6653, 0.1545, 0.0111], ["N", 0.8342, 0.4965, 0.0146], ["N", 0.01, 0.8346, 0.0131], ["N", 0.0003, 0.3469, 0.0144], ["Ga", 0.1666, 0.6672, 0.0542], ["Ga", 0.3333, 0.0002, 0.0549], ["Ga", 0.1655, 0.1674, 0.0538], ["Ga", 0.3327, 0.4981, 0.0528], ["Ga", 0.4994, 0.8315, 0.0529], ["Ga", 0.5025, 0.3344, 0.0537], ["Ga", 0.6691, 0.6674, 0.0529], ["Ga", 0.8327, 0.0001, 0.0535], ["Ga", 0.6667, 0.1648, 0.0526], ["Ga", 0.8341, 0.4998, 0.0538], ["Ga", 0.0012, 0.8331, 0.0534], ["Ga", 0.0002, 0.3358, 0.0537], ["N", 0.0, 0.5, 0.0664], ["N", 0.1667, 0.8333, 0.0664], ["N", 0.0, 0.0, 0.0664], ["N", 0.1667, 0.3333, 0.0664], ["N", 0.3333, 0.6667, 0.0664], ["N", 0.3333, 0.1667, 0.0664], ["N", 0.5, 0.5, 0.0664], ["N", 0.6667, 0.8333, 0.0664], ["N", 0.5, 0.0, 0.0664], ["N", 0.6667, 0.3333, 0.0664], ["N", 0.8333, 0.6667, 0.0664], ["N", 0.8333, 0.1667, 0.0664], ["Ga", 0.0, 0.5, 0.1065], ["Ga", 0.1667, 0.8333, 0.1065], ["Ga", 0.0, 0.0, 0.1065], ["Ga", 0.1667, 0.3333, 0.1065], ["Ga", 0.3333, 0.6667, 0.1065], ["Ga", 0.3333, 0.1667, 0.1065], ["Ga", 0.5, 0.5, 0.1065], ["Ga", 0.6667, 0.8333, 0.1065], ["Ga", 0.5, 0.0, 0.1065], ["Ga", 0.6667, 0.3333, 0.1065], ["Ga", 0.8333, 0.6667, 0.1065], ["Ga", 0.8333, 0.1667, 0.1065], ["N", 0.1667, 0.6667, 0.1197], ["N", 0.3333, 1.0, 0.1197], ["N", 0.1667, 0.1667, 0.1197], ["N", 0.3333, 0.5, 0.1197], ["N", 0.5, 0.8333, 0.1197], ["N", 0.5, 0.3333, 0.1197], ["N", 0.6667, 0.6667, 0.1197], ["N", 0.8333, 1.0, 0.1197], ["N", 0.6667, 0.1667, 0.1197], ["N", 0.8333, 0.5, 0.1197], ["N", 0.0, 0.8333, 0.1197], ["N", 1.0, 0.3333, 0.1197], ["Ga", 0.1667, 0.6667, 0.1598], ["Ga", 0.3333, 1.0, 0.1598], ["Ga", 0.1667, 0.1667, 0.1598], ["Ga", 0.3333, 0.5, 0.1598], ["Ga", 0.5, 0.8333, 0.1598], ["Ga", 0.5, 0.3333, 0.1598], ["Ga", 0.6667, 0.6667, 0.1598], ["Ga", 0.8333, 1.0, 0.1598], ["Ga", 0.6667, 0.1667, 0.1598], ["Ga", 0.8333, 0.5, 0.1598], ["Ga", 0.0, 0.8333, 0.1598], ["Ga", 1.0, 0.3333, 0.1598], ["N", 0.0, 0.5, 0.173], ["N", 0.1667, 0.8333, 0.173], ["N", 0.0, 0.0, 0.173], ["N", 0.1667, 0.3333, 0.173], ["N", 0.3333, 0.6667, 0.173], ["N", 0.3333, 0.1667, 0.173], ["N", 0.5, 0.5, 0.173], ["N", 0.6667, 0.8333, 0.173], ["N", 0.5, 0.0, 0.173], ["N", 0.6667, 0.3333, 0.173], ["N", 0.8333, 0.6667, 0.173], ["N", 0.8333, 0.1667, 0.173], ["Ga", 0.0, 0.5, 0.2131], ["Ga", 0.1667, 0.8333, 0.2131], ["Ga", 0.0, 0.0, 0.2131], ["Ga", 0.1667, 0.3333, 0.2131], ["Ga", 0.3333, 0.6667, 0.2131], ["Ga", 0.3333, 0.1667, 0.2131], ["Ga", 0.5, 0.5, 0.2131], ["Ga", 0.6667, 0.8333, 0.2131], ["Ga", 0.5, 0.0, 0.2131], ["Ga", 0.6667, 0.3333, 0.2131], ["Ga", 0.8333, 0.6667, 0.2131], ["Ga", 0.8333, 0.1667, 0.2131], ["N", 0.1667, 0.6667, 0.2262], ["N", 0.3333, 1.0, 0.2262], ["N", 0.1667, 0.1667, 0.2262], ["N", 0.3333, 0.5, 0.2262], ["N", 0.5, 0.8333, 0.2262], ["N", 0.5, 0.3333, 0.2262], ["N", 0.6667, 0.6667, 0.2262], ["N", 0.8333, 1.0, 0.2262], ["N", 0.6667, 0.1667, 0.2262], ["N", 0.8333, 0.5, 0.2262], ["N", 0.0, 0.8333, 0.2262], ["N", 1.0, 0.3333, 0.2262], ["H", 0.3333, 1.0, 0.2472], ["H", 0.1667, 0.1667, 0.2472], ["H", 0.3333, 0.5, 0.2472], ["H", 0.5, 0.8333, 0.2472], ["H", 0.6667, 0.6667, 0.2472], ["H", 0.6667, 0.1667, 0.2472], ["H", 0.8333, 0.5, 0.2472], ["H", 0.0, 0.8333, 0.2472], ["H", 1.0, 0.3333, 0.2472], ["B", 0.2875, 0.9948, 0.9053], ["O", 0.3861, 0.3577, 0.7543], ["O", 0.8201, 0.1732, 0.6134], ["O", 0.5516, 0.2024, 0.7506], ["O", 0.9982, 0.0137, 0.6959], ["O", 0.6928, 0.5415, 0.888], ["O", 0.9838, 0.878, 0.7687], ["Si", 0.3162, 0.7281, 0.6807], ["B", 0.2688, 0.1138, 0.7107], ["O", 0.3215, 0.8365, 0.8588], ["O", 0.6409, 0.9338, 0.889], ["Si", 0.9214, 0.9791, 0.8317], ["O", 0.2381, 0.6417, 0.7077], ["B", 0.8092, 0.31, 0.8963], ["O", 0.3493, 0.0607, 0.7025], ["O", 0.9877, 0.9733, 0.9646], ["O", 0.3617, 0.039, 0.8351], ["B", 0.1795, 0.5173, 0.7205], ["B", 0.4046, 0.8985, 0.7949], ["B", 0.6685, 0.1824, 0.8279], ["Si", 0.3997, 0.4743, 0.7324], ["O", 0.5317, 0.5035, 0.9638], ["O", 0.9451, 0.9845, 0.6132], ["O", 0.2376, 0.1808, 0.6908], ["B", 0.2166, 0.1571, 0.9328], ["B", 0.6276, 0.6692, 0.7519], ["O", 0.0635, 0.319, 0.8151], ["O", 0.4597, 0.4888, 0.86], ["O", 0.2832, 0.2014, 0.6289], ["O", 0.6721, 0.832, 0.9628], ["O", 0.4883, 0.6231, 0.7484], ["B", 0.103, 0.1278, 0.6824], ["B", 0.4745, 0.1202, 0.772], ["B", 0.2413, 0.8322, 0.7558], ["Si", 0.6977, 0.3275, 0.7398], ["Si", 0.9369, 0.3206, 0.7991], ["O", 0.7792, 0.4204, 0.7662], ["O", 0.0832, 0.1035, 0.8328], ["O", 0.2275, 0.8183, 0.6103], ["Si", 0.8488, 0.8972, 0.7718], ["O", 0.1634, 0.1966, 0.7827], ["O", 0.7268, 0.1279, 0.6586], ["O", 0.1315, 0.3101, 0.6116], ["B", 0.8897, 0.5173, 0.7812], ["Si", 0.4095, 0.5957, 0.6414], ["O", 0.7326, 0.2751, 0.9198], ["B", 0.6265, 0.506, 0.7183], ["Si", 0.9692, 0.0906, 0.9483], ["B", 0.4015, 0.367, 0.8456], ["O", 0.3411, 0.7068, 0.9407], ["O", 0.865, 0.4405, 0.8852], ["O", 0.3042, 0.2626, 0.9521], ["O", 0.5823, 0.2346, 0.8231], ["B", 0.6851, 0.9393, 0.9475], ["O", 0.4508, 0.4382, 0.9125], ["B", 0.4051, 0.1969, 0.6287], ["B", 0.7555, 0.1972, 0.634], ["O", 0.6973, 0.7563, 0.7728], ["B", 0.3601, 0.9489, 0.7102], ["O", 0.5784, 0.6994, 0.8943], ["O", 0.1953, 0.6868, 0.6577], ["O", 0.9954, 0.214, 0.9715], ["O", 0.9296, 0.26, 0.7687], ["O", 0.0937, 0.1525, 0.9258], ["O", 0.2188, 0.1025, 0.7367], ["O", 0.4956, 0.2435, 0.6504], ["B", 0.4128, 0.8191, 0.8437], ["Si", 0.8519, 0.578, 0.892], ["O", 0.8167, 0.6795, 0.6148], ["O", 0.8321, 0.2111, 0.8847], ["O", 0.0807, 0.191, 0.6605], ["O", 0.8059, 0.9606, 0.6518], ["O", 0.3453, 0.8998, 0.9714], ["Si", 0.1558, 0.2424, 0.814], ["O", 0.9155, 0.6508, 0.7816], ["B", 0.0011, 0.7653, 0.7668], ["O", 0.5572, 0.6166, 0.6317], ["O", 0.3643, 0.1349, 0.7809], ["O", 0.9737, 0.643, 0.9714], ["Si", 0.4044, 0.8765, 0.9414], ["O", 0.6967, 0.6203, 0.7355], ["B", 0.7608, 0.0299, 0.6675], ["O", 0.3956, 0.8888, 0.6896], ["O", 0.5494, 0.2958, 0.9401], ["O", 0.0509, 0.4651, 0.7319], ["Si", 0.7378, 0.0642, 0.8688], ["Si", 0.8896, 0.0411, 0.7136], ["B", 0.2042, 0.6181, 0.9479], ["O", 0.3082, 0.4365, 0.6503], ["O", 0.8436, 0.9726, 0.7437], ["O", 0.1031, 0.7726, 0.7496], ["O", 0.3562, 0.9285, 0.9157], ["O", 0.6897, 0.8787, 0.6107], ["O", 0.903, 0.8321, 0.8425], ["O", 0.8368, 0.0225, 0.8525], ["B", 0.6786, 0.3066, 0.9416], ["Si", 0.1869, 0.6721, 0.6248], ["O", 0.4304, 0.6941, 0.6674], ["Si", 0.2828, 0.1979, 0.7637], ["O", 0.253, 0.9926, 0.8796], ["O", 0.0476, 0.5405, 0.6135], ["O", 0.4339, 0.2679, 0.8523], ["O", 0.342, 0.9003, 0.7364], ["B", 0.6343, 0.3365, 0.6461], ["O", 0.5027, 0.0257, 0.7839], ["O", 0.8127, 0.0401, 0.9374], ["O", 0.8835, 0.6126, 0.9254], ["O", 0.7922, 0.2274, 0.8149], ["O", 0.2585, 0.068, 0.9254], ["O", 0.4348, 0.1511, 0.6049], ["O", 0.2494, 0.445, 0.7229], ["O", 0.7197, 0.3019, 0.6315], ["O", 0.6335, 0.0878, 0.849], ["O", 0.9619, 0.7061, 0.8741], ["O", 0.573, 0.9637, 0.9456], ["B", 0.982, 0.6235, 0.9431], ["O", 0.3288, 0.6444, 0.6167], ["O", 0.7479, 0.3371, 0.966], ["O", 0.3103, 0.3499, 0.825], ["O", 0.1795, 0.5425, 0.9719], ["O", 0.6834, 0.4758, 0.6524], ["O", 0.9847, 0.2086, 0.7189], ["O", 0.674, 0.4152, 0.7159], ["O", 0.278, 0.8206, 0.782], ["B", 0.8162, 0.9452, 0.6239], ["Si", 0.1992, 0.2823, 0.6378], ["Si", 0.4652, 0.3808, 0.9417], ["O", 0.8623, 0.9736, 0.8008], ["O", 0.4873, 0.7636, 0.8565], ["B", 0.5652, 0.7978, 0.8793], ["B", 0.0016, 0.7997, 0.8522], ["Si", 0.5472, 0.5428, 0.8879], ["O", 0.0968, 0.6173, 0.9338], ["Si", 0.6702, 0.5638, 0.627], ["O", 0.7537, 0.0062, 0.6956], ["O", 0.7889, 0.2681, 0.7259], ["O", 0.59, 0.4448, 0.6028], ["O", 0.4383, 0.8434, 0.8162], ["B", 0.4524, 0.1741, 0.8367], ["O", 0.4991, 0.4747, 0.7077], ["B", 0.2656, 0.9285, 0.8536], ["O", 0.1281, 0.8577, 0.8412], ["O", 0.9667, 0.4805, 0.7972], ["Si", 0.9397, 0.3003, 0.7368]]}, "structure_after_r2scan": {"lattice_angstrom": [[9.567, 5.524, 0.0], [-9.567, 5.524, 0.0], [0.0, 0.0, 48.75]], "sites_fractional": [["Ga", 0.0017, 0.4986, 0.5766], ["Ga", 0.1686, 0.8261, 0.5753], ["Ga", 0.9932, 0.9979, 0.5774], ["Ga", 0.1628, 0.3266, 0.5766], ["Ga", 0.3356, 0.663, 0.5748], ["Ga", 0.3362, 0.1601, 0.5744], ["Ga", 0.5083, 0.4937, 0.5726], ["Ga", 0.6728, 0.8408, 0.5755], ["Ga", 0.4949, 0.0052, 0.5731], ["Ga", 0.654, 0.3376, 0.5766], ["Ga", 0.8351, 0.6701, 0.5768], ["Ga", 0.8323, 0.1688, 0.5764], ["N", 0.1692, 0.6607, 0.5613], ["N", 0.3266, 0.9915, 0.5605], ["N", 0.1666, 0.1606, 0.5638], ["N", 0.337, 0.4958, 0.5639], ["N", 0.4994, 0.8361, 0.5638], ["N", 0.4915, 0.3243, 0.5585], ["N", 0.668, 0.6706, 0.562], ["N", 0.8349, 0.0068, 0.561], ["N", 0.6638, 0.1716, 0.5637], ["N", 0.8321, 0.4987, 0.5642], ["N", 0.0031, 0.8333, 0.5638], ["N", 0.0001, 0.3331, 0.5627], ["Ga", 0.1666, 0.6658, 0.5221], ["Ga", 0.3319, 0.9989, 0.5213], ["Ga", 0.1663, 0.1653, 0.5233], ["Ga", 0.3333, 0.4986, 0.5228], ["Ga", 0.5002, 0.8335, 0.5226], ["Ga", 0.4992, 0.3318, 0.5204], ["Ga", 0.6678, 0.668, 0.5223], ["Ga", 0.8343, 0.0016, 0.5222], ["Ga", 0.6674, 0.1685, 0.5228], ["Ga", 0.8334, 0.4999, 0.5234], ["Ga", 0.0005, 0.8338, 0.5233], ["Ga", 0.9999, 0.3335, 0.5229], ["N", 0.0, 0.5, 0.5091], ["N", 0.1667, 0.8333, 0.5091], ["N", 0.0, 0.0, 0.5091], ["N", 0.1667, 0.3333, 0.5091], ["N", 0.3333, 0.6667, 0.5091], ["N", 0.3333, 0.1667, 0.5091], ["N", 0.5, 0.5, 0.5091], ["N", 0.6667, 0.8333, 0.5091], ["N", 0.5, 0.0, 0.5091], ["N", 0.6667, 0.3333, 0.5091], ["N", 0.8333, 0.6667, 0.5091], ["N", 0.8333, 0.1667, 0.5091], ["Ga", 0.0, 0.5, 0.469], ["Ga", 0.1667, 0.8333, 0.469], ["Ga", 0.0, 0.0, 0.469], ["Ga", 0.1667, 0.3333, 0.469], ["Ga", 0.3333, 0.6667, 0.469], ["Ga", 0.3333, 0.1667, 0.469], ["Ga", 0.5, 0.5, 0.469], ["Ga", 0.6667, 0.8333, 0.469], ["Ga", 0.5, 0.0, 0.469], ["Ga", 0.6667, 0.3333, 0.469], ["Ga", 0.8333, 0.6667, 0.469], ["Ga", 0.8333, 0.1667, 0.469], ["N", 0.1667, 0.6667, 0.4559], ["N", 0.3333, 1.0, 0.4559], ["N", 0.1667, 0.1667, 0.4559], ["N", 0.3333, 0.5, 0.4559], ["N", 0.5, 0.8333, 0.4559], ["N", 0.5, 0.3333, 0.4559], ["N", 0.6667, 0.6667, 0.4559], ["N", 0.8333, 1.0, 0.4559], ["N", 0.6667, 0.1667, 0.4559], ["N", 0.8333, 0.5, 0.4559], ["N", 0.0, 0.8333, 0.4559], ["N", 1.0, 0.3333, 0.4559], ["Ga", 0.1667, 0.6667, 0.4157], ["Ga", 0.3333, 1.0, 0.4157], ["Ga", 0.1667, 0.1667, 0.4157], ["Ga", 0.3333, 0.5, 0.4157], ["Ga", 0.5, 0.8333, 0.4157], ["Ga", 0.5, 0.3333, 0.4157], ["Ga", 0.6667, 0.6667, 0.4157], ["Ga", 0.8333, 1.0, 0.4157], ["Ga", 0.6667, 0.1667, 0.4157], ["Ga", 0.8333, 0.5, 0.4157], ["Ga", 0.0, 0.8333, 0.4157], ["Ga", 1.0, 0.3333, 0.4157], ["N", 0.0, 0.5, 0.4026], ["N", 0.1667, 0.8333, 0.4026], ["N", 0.0, 0.0, 0.4026], ["N", 0.1667, 0.3333, 0.4026], ["N", 0.3333, 0.6667, 0.4026], ["N", 0.3333, 0.1667, 0.4026], ["N", 0.5, 0.5, 0.4026], ["N", 0.6667, 0.8333, 0.4026], ["N", 0.5, 0.0, 0.4026], ["N", 0.6667, 0.3333, 0.4026], ["N", 0.8333, 0.6667, 0.4026], ["N", 0.8333, 0.1667, 0.4026], ["Ga", 0.0, 0.5, 0.3624], ["Ga", 0.1667, 0.8333, 0.3624], ["Ga", 0.0, 0.0, 0.3624], ["Ga", 0.1667, 0.3333, 0.3624], ["Ga", 0.3333, 0.6667, 0.3624], ["Ga", 0.3333, 0.1667, 0.3624], ["Ga", 0.5, 0.5, 0.3624], ["Ga", 0.6667, 0.8333, 0.3624], ["Ga", 0.5, 0.0, 0.3624], ["Ga", 0.6667, 0.3333, 0.3624], ["Ga", 0.8333, 0.6667, 0.3624], ["Ga", 0.8333, 0.1667, 0.3624], ["N", 0.1667, 0.6667, 0.3493], ["N", 0.3333, 1.0, 0.3493], ["N", 0.1667, 0.1667, 0.3493], ["N", 0.3333, 0.5, 0.3493], ["N", 0.5, 0.8333, 0.3493], ["N", 0.5, 0.3333, 0.3493], ["N", 0.6667, 0.6667, 0.3493], ["N", 0.8333, 1.0, 0.3493], ["N", 0.6667, 0.1667, 0.3493], ["N", 0.8333, 0.5, 0.3493], ["N", 0.0, 0.8333, 0.3493], ["N", 1.0, 0.3333, 0.3493], ["H", 0.3333, 1.0, 0.3284], ["H", 0.1667, 0.1667, 0.3284], ["H", 0.3333, 0.5, 0.3284], ["H", 0.5, 0.8333, 0.3284], ["H", 0.6667, 0.6667, 0.3284], ["H", 0.6667, 0.1667, 0.3284], ["H", 0.8333, 0.5, 0.3284], ["H", 0.0, 0.8333, 0.3284], ["H", 1.0, 0.3333, 0.3284], ["Ga", 0.0085, 0.5168, 0.9987], ["Ga", 0.1808, 0.8415, 0.0005], ["Ga", 0.9968, 0.9951, 0.0009], ["Ga", 0.1497, 0.3277, 0.9975], ["Ga", 0.3194, 0.6527, 0.0004], ["Ga", 0.3353, 0.1751, 0.0052], ["Ga", 0.5054, 0.5045, 0.0001], ["Ga", 0.6676, 0.8314, 0.9995], ["Ga", 0.4865, 0.9876, 1.0], ["Ga", 0.6751, 0.3311, 0.999], ["Ga", 0.8494, 0.666, 0.9995], ["Ga", 0.8474, 0.1741, 0.0001], ["N", 0.1703, 0.6762, 0.0151], ["N", 0.3365, 0.0115, 0.0155], ["N", 0.1645, 0.169, 0.0125], ["N", 0.3289, 0.4908, 0.0121], ["N", 0.493, 0.8231, 0.0121], ["N", 0.5081, 0.3364, 0.0125], ["N", 0.6782, 0.6694, 0.012], ["N", 0.8323, 0.0005, 0.0137], ["N", 0.6644, 0.1554, 0.0108], ["N", 0.8338, 0.4968, 0.0142], ["N", 0.0094, 0.8361, 0.0131], ["N", 0.0003, 0.3468, 0.0143], ["Ga", 0.1664, 0.6672, 0.0541], ["Ga", 0.3333, 0.0002, 0.0547], ["Ga", 0.1651, 0.1675, 0.0534], ["Ga", 0.3319, 0.4982, 0.0526], ["Ga", 0.4989, 0.8314, 0.0527], ["Ga", 0.5029, 0.3351, 0.0534], ["Ga", 0.6695, 0.6677, 0.0525], ["Ga", 0.8324, 0.0001, 0.0533], ["Ga", 0.6666, 0.1648, 0.0522], ["Ga", 0.8341, 0.4998, 0.0534], ["Ga", 0.0012, 0.8332, 0.0532], ["Ga", 0.0002, 0.3359, 0.0534], ["N", 0.0, 0.5, 0.0664], ["N", 0.1667, 0.8333, 0.0664], ["N", 0.0, 0.0, 0.0664], ["N", 0.1667, 0.3333, 0.0664], ["N", 0.3333, 0.6667, 0.0664], ["N", 0.3333, 0.1667, 0.0664], ["N", 0.5, 0.5, 0.0664], ["N", 0.6667, 0.8333, 0.0664], ["N", 0.5, 0.0, 0.0664], ["N", 0.6667, 0.3333, 0.0664], ["N", 0.8333, 0.6667, 0.0664], ["N", 0.8333, 0.1667, 0.0664], ["Ga", 0.0, 0.5, 0.1065], ["Ga", 0.1667, 0.8333, 0.1065], ["Ga", 0.0, 0.0, 0.1065], ["Ga", 0.1667, 0.3333, 0.1065], ["Ga", 0.3333, 0.6667, 0.1065], ["Ga", 0.3333, 0.1667, 0.1065], ["Ga", 0.5, 0.5, 0.1065], ["Ga", 0.6667, 0.8333, 0.1065], ["Ga", 0.5, 0.0, 0.1065], ["Ga", 0.6667, 0.3333, 0.1065], ["Ga", 0.8333, 0.6667, 0.1065], ["Ga", 0.8333, 0.1667, 0.1065], ["N", 0.1667, 0.6667, 0.1197], ["N", 0.3333, 1.0, 0.1197], ["N", 0.1667, 0.1667, 0.1197], ["N", 0.3333, 0.5, 0.1197], ["N", 0.5, 0.8333, 0.1197], ["N", 0.5, 0.3333, 0.1197], ["N", 0.6667, 0.6667, 0.1197], ["N", 0.8333, 1.0, 0.1197], ["N", 0.6667, 0.1667, 0.1197], ["N", 0.8333, 0.5, 0.1197], ["N", 0.0, 0.8333, 0.1197], ["N", 1.0, 0.3333, 0.1197], ["Ga", 0.1667, 0.6667, 0.1598], ["Ga", 0.3333, 1.0, 0.1598], ["Ga", 0.1667, 0.1667, 0.1598], ["Ga", 0.3333, 0.5, 0.1598], ["Ga", 0.5, 0.8333, 0.1598], ["Ga", 0.5, 0.3333, 0.1598], ["Ga", 0.6667, 0.6667, 0.1598], ["Ga", 0.8333, 1.0, 0.1598], ["Ga", 0.6667, 0.1667, 0.1598], ["Ga", 0.8333, 0.5, 0.1598], ["Ga", 0.0, 0.8333, 0.1598], ["Ga", 1.0, 0.3333, 0.1598], ["N", 0.0, 0.5, 0.173], ["N", 0.1667, 0.8333, 0.173], ["N", 0.0, 0.0, 0.173], ["N", 0.1667, 0.3333, 0.173], ["N", 0.3333, 0.6667, 0.173], ["N", 0.3333, 0.1667, 0.173], ["N", 0.5, 0.5, 0.173], ["N", 0.6667, 0.8333, 0.173], ["N", 0.5, 0.0, 0.173], ["N", 0.6667, 0.3333, 0.173], ["N", 0.8333, 0.6667, 0.173], ["N", 0.8333, 0.1667, 0.173], ["Ga", 0.0, 0.5, 0.2131], ["Ga", 0.1667, 0.8333, 0.2131], ["Ga", 0.0, 0.0, 0.2131], ["Ga", 0.1667, 0.3333, 0.2131], ["Ga", 0.3333, 0.6667, 0.2131], ["Ga", 0.3333, 0.1667, 0.2131], ["Ga", 0.5, 0.5, 0.2131], ["Ga", 0.6667, 0.8333, 0.2131], ["Ga", 0.5, 0.0, 0.2131], ["Ga", 0.6667, 0.3333, 0.2131], ["Ga", 0.8333, 0.6667, 0.2131], ["Ga", 0.8333, 0.1667, 0.2131], ["N", 0.1667, 0.6667, 0.2262], ["N", 0.3333, 1.0, 0.2262], ["N", 0.1667, 0.1667, 0.2262], ["N", 0.3333, 0.5, 0.2262], ["N", 0.5, 0.8333, 0.2262], ["N", 0.5, 0.3333, 0.2262], ["N", 0.6667, 0.6667, 0.2262], ["N", 0.8333, 1.0, 0.2262], ["N", 0.6667, 0.1667, 0.2262], ["N", 0.8333, 0.5, 0.2262], ["N", 0.0, 0.8333, 0.2262], ["N", 1.0, 0.3333, 0.2262], ["H", 0.3333, 1.0, 0.2472], ["H", 0.1667, 0.1667, 0.2472], ["H", 0.3333, 0.5, 0.2472], ["H", 0.5, 0.8333, 0.2472], ["H", 0.6667, 0.6667, 0.2472], ["H", 0.6667, 0.1667, 0.2472], ["H", 0.8333, 0.5, 0.2472], ["H", 0.0, 0.8333, 0.2472], ["H", 1.0, 0.3333, 0.2472], ["B", 0.2835, 0.009, 0.9055], ["O", 0.4064, 0.3818, 0.7639], ["O", 0.8213, 0.1755, 0.6133], ["O", 0.5773, 0.2312, 0.7575], ["O", 0.0059, 0.0322, 0.6999], ["O", 0.7012, 0.5626, 0.8856], ["O", 0.001, 0.9125, 0.7704], ["Si", 0.3197, 0.7228, 0.6799], ["B", 0.2786, 0.1017, 0.714], ["O", 0.3215, 0.8546, 0.8597], ["O", 0.6411, 0.946, 0.8894], ["Si", 0.9352, 0.013, 0.8347], ["O", 0.2759, 0.6111, 0.7039], ["B", 0.7968, 0.3276, 0.8976], ["O", 0.3575, 0.043, 0.7205], ["O", 0.9774, 0.9714, 0.9642], ["O", 0.3709, 0.0587, 0.8354], ["B", 0.1925, 0.5287, 0.7241], ["B", 0.4119, 0.9061, 0.7973], ["B", 0.6777, 0.2011, 0.8278], ["Si", 0.4008, 0.5, 0.7453], ["O", 0.5104, 0.5155, 0.9635], ["O", 0.9492, 0.9891, 0.6132], ["O", 0.2354, 0.1, 0.6876], ["B", 0.2054, 0.1673, 0.9317], ["B", 0.6381, 0.6995, 0.7589], ["O", 0.0707, 0.341, 0.8132], ["O", 0.4633, 0.5075, 0.8605], ["O", 0.3036, 0.2187, 0.6253], ["O", 0.6583, 0.8323, 0.9627], ["O", 0.4972, 0.6484, 0.7604], ["B", 0.1174, 0.1094, 0.6833], ["B", 0.4806, 0.1291, 0.7736], ["B", 0.2409, 0.818, 0.7603], ["Si", 0.7025, 0.3618, 0.7427], ["Si", 0.9414, 0.3436, 0.7986], ["O", 0.7981, 0.4711, 0.766], ["O", 0.0968, 0.1373, 0.8359], ["O", 0.2234, 0.8153, 0.6106], ["Si", 0.869, 0.9366, 0.7744], ["O", 0.1674, 0.2048, 0.784], ["O", 0.7335, 0.1345, 0.6591], ["O", 0.1367, 0.3109, 0.6131], ["B", 0.8975, 0.5516, 0.7847], ["Si", 0.416, 0.6046, 0.64], ["O", 0.6935, 0.303, 0.9165], ["B", 0.6114, 0.5312, 0.7244], ["Si", 0.9584, 0.0888, 0.948], ["B", 0.4084, 0.3894, 0.8448], ["O", 0.3308, 0.7072, 0.9398], ["O", 0.8696, 0.4571, 0.886], ["O", 0.2851, 0.2795, 0.95], ["O", 0.5888, 0.2489, 0.8217], ["B", 0.6728, 0.9405, 0.9475], ["O", 0.4637, 0.4435, 0.9118], ["B", 0.4177, 0.2004, 0.6277], ["B", 0.7619, 0.2029, 0.6345], ["O", 0.7208, 0.7953, 0.7774], ["B", 0.3502, 0.9178, 0.7164], ["O", 0.5816, 0.7119, 0.8963], ["O", 0.1935, 0.6756, 0.6577], ["O", 0.991, 0.2137, 0.9711], ["O", 0.9367, 0.3001, 0.7669], ["O", 0.0763, 0.1468, 0.9243], ["O", 0.2441, 0.1666, 0.7339], ["O", 0.5025, 0.2438, 0.6501], ["B", 0.4131, 0.8318, 0.846], ["Si", 0.8579, 0.5973, 0.8913], ["O", 0.8197, 0.6805, 0.6141], ["O", 0.8209, 0.2225, 0.8907], ["O", 0.1149, 0.1932, 0.6628], ["O", 0.8151, 0.9704, 0.6524], ["O", 0.336, 0.8956, 0.9717], ["Si", 0.1636, 0.2653, 0.8142], ["O", 0.9293, 0.6874, 0.7878], ["B", 0.0132, 0.7965, 0.7715], ["O", 0.5586, 0.618, 0.6287], ["O", 0.3573, 0.127, 0.779], ["O", 0.9695, 0.6472, 0.971], ["Si", 0.3915, 0.8761, 0.9409], ["O", 0.6952, 0.6491, 0.7398], ["B", 0.7682, 0.0375, 0.6685], ["O", 0.3693, 0.8777, 0.691], ["O", 0.5287, 0.2969, 0.948], ["O", 0.0577, 0.497, 0.7271], ["Si", 0.7407, 0.0843, 0.8714], ["Si", 0.8986, 0.0683, 0.7154], ["B", 0.1948, 0.617, 0.9473], ["O", 0.3188, 0.4466, 0.6504], ["O", 0.8592, 0.01, 0.7464], ["O", 0.1106, 0.7932, 0.7543], ["O", 0.3369, 0.9294, 0.9167], ["O", 0.6944, 0.8835, 0.6113], ["O", 0.9123, 0.8635, 0.8452], ["O", 0.8505, 0.056, 0.8557], ["B", 0.6594, 0.3132, 0.9423], ["Si", 0.1845, 0.6685, 0.6248], ["O", 0.4458, 0.7192, 0.6632], ["Si", 0.2929, 0.2159, 0.7653], ["O", 0.2593, 0.0165, 0.8797], ["O", 0.0457, 0.5386, 0.613], ["O", 0.4448, 0.2921, 0.8504], ["O", 0.3275, 0.8337, 0.7386], ["B", 0.6409, 0.3411, 0.6464], ["O", 0.5042, 0.0282, 0.7839], ["O", 0.8013, 0.0428, 0.9383], ["O", 0.8842, 0.6306, 0.925], ["O", 0.7969, 0.2389, 0.8136], ["O", 0.2591, 0.0862, 0.9254], ["O", 0.4459, 0.149, 0.6042], ["O", 0.2436, 0.4693, 0.7419], ["O", 0.7293, 0.3098, 0.6322], ["O", 0.647, 0.1173, 0.8507], ["O", 0.9708, 0.726, 0.874], ["O", 0.5603, 0.9642, 0.9448], ["B", 0.9767, 0.6295, 0.9426], ["O", 0.3265, 0.6428, 0.6155], ["O", 0.7446, 0.3363, 0.9644], ["O", 0.319, 0.3765, 0.8242], ["O", 0.1732, 0.5427, 0.9715], ["O", 0.6839, 0.4795, 0.6523], ["O", 0.9805, 0.2374, 0.7172], ["O", 0.6495, 0.4337, 0.7204], ["O", 0.2817, 0.8202, 0.7866], ["B", 0.8213, 0.9512, 0.6245], ["Si", 0.2151, 0.2891, 0.6384], ["Si", 0.4521, 0.3886, 0.9423], ["O", 0.8838, 0.0142, 0.8034], ["O", 0.4754, 0.767, 0.86], ["B", 0.5639, 0.8079, 0.8811], ["B", 0.0092, 0.8251, 0.853], ["Si", 0.5536, 0.5578, 0.888], ["O", 0.086, 0.6136, 0.9335], ["Si", 0.6733, 0.5653, 0.6264], ["O", 0.7608, 0.0152, 0.6965], ["O", 0.7926, 0.3117, 0.725], ["O", 0.5955, 0.4445, 0.6024], ["O", 0.4554, 0.8645, 0.8194], ["B", 0.4615, 0.1942, 0.836], ["O", 0.4801, 0.5041, 0.7166], ["B", 0.271, 0.9502, 0.8536], ["O", 0.134, 0.8832, 0.8411], ["O", 0.9646, 0.5012, 0.8002], ["Si", 0.942, 0.336, 0.7348]]}, "definitions": "The barrier for holes is the channel's valence edge less the insulator's, and that for electrons is the insulator's conduction edge less the channel's. By our own rule, the glass's valence edge passes over one filled level for every 20 anions, which in oxides usually puts it 0.2 to 0.7 eV under the highest, and with nitrogen can put it further. Its conduction edge passes over up to as many empty levels that are spread over fewer than ten atoms.", "run_times": ["r²SCAN and HSE06 on the channel's crystal (4 atoms): 11 s on 16 vCPUs (Intel Xeon).", "melt, quench and vibrations of the glass with PET-MAD, 6 runs (127 atoms): 986 to 2,256 s each on 4 vCPUs (AMD EPYC, Intel Xeon).", "r²SCAN relaxation of the glass in the DFT code, 6 runs (127 atoms): 187 to 671 s each on 16 vCPUs (AMD EPYC).", "levels of the glass in the DFT code, once with HSE06 and twice with dielectric-dependent PBE0, 6 runs (127 atoms): 265 to 367 s each on 16 vCPUs (AMD EPYC, Intel Xeon).", "melt and quench of the insulator on the channel with PET-MAD, 10 runs (312 atoms): 804 to 2,173 s each on 16 vCPUs (AMD EPYC, Intel Xeon).", "r²SCAN relaxation of the stack in the DFT code, 10 runs (402 atoms): 399 to 2,012 s each on 16 vCPUs (AMD EPYC, Intel Xeon)."]}